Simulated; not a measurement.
{"formula": "RbHgNpTe3", "space_group": "Cmcm", "property": "relaxed structure and formation energy", "method": {"name": "r²SCAN+rVV10", "program": "dft", "known_error": "On compounds of Pa to Cm in our tests, with or without rVV10, it missed over 50 measured formation enthalpies by 0.07 to 0.08 eV per atom and 147 volumes by 2.2% on average."}, "notes": ["The values with spin–orbit coupling rest on a further run, with no atom moved and the spins started along c. All the others leave it out. With Pa to Cm we haven't tested the coupling's effect on the formation energy against measurement, and it can differ much between functionals and between programs.", "The hull is built from a list of measured and predicted phases of these elements, in the same method. Most of those were relaxed by a learned potential and then loosely by DFT, which in a few left the potential's cell as it was.", "In our tests the cohesive energies of Th to Cm missed by up to 1 eV per atom.", "A label such as Te1 counts that element's sites, in the structure's order.", "Our list of phases has no other structure of this formula, so none was compared.", "A partly filled 5f shell has several states in r²SCAN, and a calculation can end in one that is up to 0.1 eV per atom above the lowest, with another gap and another ranking of the magnetic orders.", "The moments on neptunium are the spins alone, without the orbital moment, which opposes the spin and is usually as large or larger. The real moments on neptunium, and their order, may be quite different, or they may vanish.", "Neptunium has no stable isotope, so this crystal is radioactive.", "Its two gaps alone don't show whether spin–orbit coupling has inverted the bands.", "With moments on an open 5f shell, the gap in r²SCAN+rVV10 was typically one to two thirds of HSE06's in our tests, both without spin–orbit coupling, which may narrow them.", "With spin–orbit coupling a gap in r²SCAN+rVV10 is usually too narrow, unless the bands are inverted, so it needn't be nearer the real one than the gap without.", "r²SCAN+rVV10 can choose the wrong magnetic order, or give one to a crystal that really has none."], "caution": "Some of these results are doubtful; see the notes after them.", "values": {"formation_energy_eV_per_atom": -1.027, "energy_above_hull_meV_per_atom": 0, "cohesive_energy_eV_per_atom": 3.36, "band_gap_eV": 0.53, "gap_is_direct": true, "least_direct_gap_eV": 0.53, "density_g_per_cm3": 6.97, "volume_Å3_per_atom": 35.96, "magnetic_order": "ferromagnetic", "kind_of_order_is_decided_in_this_method": false, "net_moment_μB_per_formula_unit": 4.0, "formation_energy_with_spin_orbit_eV_per_atom": -0.996, "band_gap_with_spin_orbit_eV": 0.33, "dimensions_of_bonding": 3, "is_polar": false, "nearest_neighbours_Å": {"Hg–Te": 2.79, "Np–Te": 3.18, "Rb–Te": 3.66}, "neighbours": {"Rb": "8 Te (2 at 3.66, 4 at 3.75 and 2 at 4.04 Å) and 2 Hg at 3.99 Å", "Hg": "4 Te (2 at 2.79 and 2 at 2.92 Å) [HgTe₄ tetrahedron, angles 103 to 116°]", "Np": "6 Te (4 at 3.18 and 2 at 3.19 Å) [NpTe₆ octahedron, angles 86 to 94°]", "Te1": "2 Hg at 2.92 Å, 2 Np at 3.19 Å and 2 Rb at 3.66 Å", "Te2": "1 Hg at 2.79 Å, 2 Np at 3.18 Å and 3 Rb (2 at 3.75 and 1 at 4.04 Å)"}, "shortest_distances_of_other_pairs_Å": {"Hg–Np": 3.81}, "lowest_mixture_of_other_formulas": [{"formula": "RbNpTe2", "space_group": "R-3m", "share_of_atoms": 0.667, "formation_energy_eV_per_atom": -1.432, "structure_is_from": "Alexandria"}, {"formula": "HgTe", "space_group": "F-43m", "share_of_atoms": 0.333, "formation_energy_eV_per_atom": -0.161, "structure_is_from": "the Materials Project"}], "energy_above_that_mixture_meV_per_atom": -19}, "structure": {"cell": {"a": 4.56, "b": 15.909, "c": 11.896}, "sites": [["Rb", "4c", 0, 0.2473, 0.25], ["Hg", "4c", 0, 0.5418, 0.25], ["Np", "4a", 0, 0, 0], ["Te", "4c", 0, 0.9274, 0.25], ["Te", "8f", 0, 0.3659, 0.5504]], "relaxed_in": "r²SCAN+rVV10", "before_relaxation": {"source": "a calculated one from the Open Quantum Materials Database", "space_group": "P2_1/m", "cell": {"a": 4.564, "b": 11.876, "c": 8.585, "beta": 104.78}, "sites": [["Rb", "2e", 0.2312, 0.25, 0.4925], ["Hg", "2e", 0.5294, 0.25, 0.0819], ["Np", "2a", 0, 0, 0], ["Te", "2e", 0.9271, 0.25, 0.8592], ["Te", "4f", 0.3813, 0.546, 0.7435]]}}, "notes_on_the_results": {"notes": ["DFT reaches this structure both by itself and after a learned potential has taken the relaxation's first steps. No distortion of lower symmetry was looked for, except any that an order of spins or orbitals brings, so the crystal may be unstable against one.", "The crystal's relaxation began in space group P2_1/m with 12 atoms in the primitive cell, and ended within 0.03 Å of the higher symmetry of space group Cmcm.", "Through its 4 Te, Hg shares edges with 4 Np, and corners with 2 Hg (Hg–Te–Hg 103°). Through its 6 Te, Np shares edges with 4 Hg and 2 Np, and corners with 2 Np (Np–Te–Np 138°). That count leaves out Rb.", "The formation energy is relative to bcc Rb, solid Hg, α-Np and trigonal Te.", "The magnetic order is undecided, since the lowest states are too close to rank with confidence.", "The gap depends on the order: in r²SCAN+rVV10 and on the same k-points, another state, with opposed spins and no net moment, has a gap that is 0.07 eV wider.", "The band gap is direct, at Γ. Both edges of the gap belong to the majority spin."]}, "run_times": {"relaxation_and_ground_state": ["The learned potential PET-OMat, first guess at the structure, which DFT may not use (12 atoms): 9 s on 4 vCPUs (AMD EPYC).", "r²SCAN+rVV10 single point, 2 runs (12 atoms, 20 k-points, spin-polarised): 22 min each on 4 vCPUs (Intel Xeon).", "r²SCAN+rVV10 single point, 14 runs (spin-polarised): from 18 s (12 atoms, 54 k-points, light settings) to 9.6 min (12 atoms, 96 k-points) on 16 vCPUs (Intel Xeon), summing to 21 min.", "r²SCAN+rVV10 relaxation, with its SCF unconverged, 3 runs (spin-polarised): from 2.7 min (12 atoms, 20 k-points) to 18 min (12 atoms, 48 k-points, 11 steps) on 16 vCPUs (Intel Xeon), summing to 28 min.", "r²SCAN+rVV10 relaxation, 6 runs (spin-polarised): from 3.0 min (12 atoms, 96 k-points, 2 steps) to 36 min (12 atoms, 48 k-points, 13 steps) on 16 vCPUs (Intel Xeon), summing to 64 min.", "r²SCAN+rVV10 relaxation (24 atoms, 24 k-points, spin-polarised, 9 steps): 30 min on 32 vCPUs (AMD EPYC).", "r²SCAN+rVV10 single point with band energies, 3 runs (12 atoms, spin-polarised): from 85 s (36 k-points, bands at 12 k-points) to 2.3 min (96 k-points, bands at 128 k-points) on 16 vCPUs, summing to 5.8 min.", "r²SCAN+rVV10+SOC single point with band energies, 2 runs (12 atoms, 36 k-points): 7.7 min (bands at 12 k-points) and 16 min (with a search for the band edges over many further k-points) on 16 vCPUs (Intel Xeon).", "Together these used 57 vCPU-hours."]}}